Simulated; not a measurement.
{"series": "XPS lines: one dangling bond's passivants (at H116, a dangling bond on Ge, backed by three Ge) in a stack of Al₂O₃ on Ge(001), by the passivant", "what_changes": "the passivant. The atom with the hole differs too, as each member says", "about": "These values are gathered from the members' own records, and the series may have further members that aren't given here. A pair of members is compared in the methods that have both. The methods disagree on it if two put it in opposite orders, each by more than any stated margin, and it's otherwise too close to tell if one is within that margin. Signs are counted likewise. A percentage is null where the mean size is within the margin. Agreement between methods doesn't show that they're right.", "quantities": [{"quantity": "the change that the defect makes in an atom's Ge 2p binding energy, in eV, with the defect in charge 0", "methods_and_checks": ["XPS binding energies by ΔSCF in VASP 6.6.1, with plane waves to 420 eV and PAW potentials, in the screened hybrid HSE06, the meta-GGA r²SCAN and the GGA PBEsol, each self-consistent. A binding energy is the total energy with one core electron taken from one atom, less the ground state's, with the atoms held. The valence electrons relax about the hole. The hole is spherical and has no spin, and the other core electrons are frozen, so there are no multiplets, spin–orbit splittings, satellites or widths. The structures were relaxed beforehand in our DFT code's HSE06. The runs have the one k-point (¼, ¼, ¼). The electron leaves the cell, and the hole's periodic images are removed by this study's own solution of Komsa and Pasquarello's model, with the layers' calculated optical permittivities. That leaves a lone hole at its nearest interface, with the thick layer on each side going on for ever, and with any layer of under 8.5 Å between them as it is. No layer has free carriers. The defect has the lowest form that a search found near its site, from starts that were built by rule or proposed by learned potentials. It's named as it was built, and its bonds show what it became. Only a few of the added and near atoms have a hole. Most near ones were picked for a bond to an added atom or for the largest change of their potential in our DFT code, so they aren't typical. Each charge has the spin that a search for lower electronic states found in our DFT code, and keeps it with the hole. Of the charges that stayed at the defect, those given are up to three that HSE06 has lowest as the Fermi level crosses the gap of Ge, with the one at its top, and the neutral one of a bare O vacancy. None under −4 was tried, and those over +4 only for some impurities and added protons. The defect's own images are removed by that model too, with static permittivities, and its cell is lined up with the clean stack at the far atoms. Each binding energy is calculated as a difference from the same line in a gas. A shift uses no measured value. The valence edge of Ge is its bulk's, at the layer's middle in the clean stack, in each functional's own bands, and a crystal's includes spin–orbit coupling. Its distance from this cell's last filled level is our DFT code's, with r²SCAN's for PBEsol. A measurement from the Fermi level is higher by that level's height over the edge. Against measurements, this study's HSE06 values (r²SCAN's at metals) were off on average by 0.32 eV (28.4%) in 55 shifts of atoms at interfaces or defects (with the right sign in 50 of the 51 of 0.3 eV or more), 0.33 eV (12.1%) in 16 shifts between layers (with the right sign in 16 of the 16 of 0.3 eV or more) and 0.42 eV (42% of a typical shift of 1 eV) in 38 lines counted from another element's or from a metal's Fermi level. Our marks are 25% with nine right signs in ten for each of the first two groups, and 0.5 eV for the third. By those, the first misses. Without GeO₂'s values, whose miss led us to change Ge's PAW file, the first group was 0.29 eV (26.6%) off, and the first misses. 49 more measured values have no calculated one. A measured peak's assignment to a bonding is itself often inferred, and some were measured on another shell, as Ga's and Ge's 3d. Of the shifts in the first two groups, Ge's 5 were 0.70 eV (39%) off, too small. As a test of the frozen core, HSE06's shifts between gas molecules were set against all-electron ΔSCF in PySCF: Ge 2p was, on average over 4 shifts, 0.04 eV (1%) too large. Each value is one atom's, in one small model, and atoms of one bonding differ by a few tenths of an eV in a glass. The core is frozen but for the hole."], "members": [{"member": "a dangling bond on Ge, backed by three Ge, with F (built at H116), 0.4 Å into the amorphous Al₂O₃ from interface 2: Ge6, bonded to the added F, with bonds to two Ge, one F and one O", "note": "With the defect in charge 0, the defect has rebonded, and left the site at which it was built.", "HSE06": 0.82, "r²SCAN": 0.75, "PBEsol": 0.63}, {"member": "a dangling bond on Ge, backed by three Ge, with N in place of the Ge (built at H116 and Ge6), 1.2 Å into the Ge from interface 2: Ge16, bonded to the added N, with bonds to three Ge and one N", "HSE06": 0.57, "r²SCAN": 0.46}], "agreement": {"margin": 0.1, "all methods": {"on_each_member's_sign": {"agree": 2, "disagree": 0}, "on_each_pair's_order": {"agree": 1, "disagree": 0}}, "r²SCAN against HSE06": {"on_each_member's_sign": {"agree": 2, "disagree": 0}, "on_each_pair's_order": {"agree": 1, "disagree": 0}, "mean_difference": -0.09, "mean_absolute_difference_as_percent_of_the_mean_size": 12.9, "mean_absolute_difference_in_changes_between_members_as_percent_of_their_mean_size": 16.0}}}, {"quantity": "the change that the defect makes in an atom's O 1s binding energy, in eV, with the defect in charge 0", "methods_and_checks": ["XPS binding energies by ΔSCF in VASP 6.6.1, with plane waves to 420 eV and PAW potentials, in the screened hybrid HSE06, the meta-GGA r²SCAN and the GGA PBEsol, each self-consistent. A binding energy is the total energy with one core electron taken from one atom, less the ground state's, with the atoms held. The valence electrons relax about the hole. The hole is spherical and has no spin, and the other core electrons are frozen, so there are no multiplets, spin–orbit splittings, satellites or widths. The structures were relaxed beforehand in our DFT code's HSE06. The runs have the one k-point (¼, ¼, ¼). The electron leaves the cell, and the hole's periodic images are removed by this study's own solution of Komsa and Pasquarello's model, with the layers' calculated optical permittivities. That leaves a lone hole at its nearest interface, with the thick layer on each side going on for ever, and with any layer of under 8.5 Å between them as it is. No layer has free carriers. The defect has the lowest form that a search found near its site, from starts that were built by rule or proposed by learned potentials. It's named as it was built, and its bonds show what it became. Only a few of the added and near atoms have a hole. Most near ones were picked for a bond to an added atom or for the largest change of their potential in our DFT code, so they aren't typical. Each charge has the spin that a search for lower electronic states found in our DFT code, and keeps it with the hole. Of the charges that stayed at the defect, those given are up to three that HSE06 has lowest as the Fermi level crosses the gap of Ge, with the one at its top, and the neutral one of a bare O vacancy. None under −4 was tried, and those over +4 only for some impurities and added protons. The defect's own images are removed by that model too, with static permittivities, and its cell is lined up with the clean stack at the far atoms. Each binding energy is calculated as a difference from the same line in a gas, and put on an absolute scale by the measured O 1s at 539.9 eV in H₂O (as given in Huang, J. Chem. Theory Comput., 20, 7990, 2024). A shift uses no measured value. The valence edge of Ge is its bulk's, at the layer's middle in the clean stack, in each functional's own bands, and a crystal's includes spin–orbit coupling. Its distance from this cell's last filled level is our DFT code's, with r²SCAN's for PBEsol. A measurement from the Fermi level is higher by that level's height over the edge. Against measurements, this study's HSE06 values (r²SCAN's at metals) were off on average by 0.32 eV (28.4%) in 55 shifts of atoms at interfaces or defects (with the right sign in 50 of the 51 of 0.3 eV or more), 0.33 eV (12.1%) in 16 shifts between layers (with the right sign in 16 of the 16 of 0.3 eV or more) and 0.42 eV (42% of a typical shift of 1 eV) in 38 lines counted from another element's or from a metal's Fermi level. Our marks are 25% with nine right signs in ten for each of the first two groups, and 0.5 eV for the third. By those, the first misses. Without GeO₂'s values, whose miss led us to change Ge's PAW file, the first group was 0.29 eV (26.6%) off, and the first misses. 49 more measured values have no calculated one. A measured peak's assignment to a bonding is itself often inferred, and some were measured on another shell, as Ga's and Ge's 3d. Of the shifts in the first two groups, O's 12 were 0.50 eV (32.1%) off. As a test of the frozen core, HSE06's shifts between gas molecules were set against all-electron ΔSCF in PySCF: O 1s was, on average over 15 shifts, 0.02 eV (1%) off. Each value is one atom's, in one small model, and atoms of one bonding differ by a few tenths of an eV in a glass. The core is frozen but for the hole."], "members": [{"member": "a dangling bond on Ge, backed by three Ge, with F (built at H116), 0.4 Å into the amorphous Al₂O₃ from interface 2: O137, 2.1 Å from the defect's centre, with bonds to two Al and one Ge", "note": "With the defect in charge 0, the defect has rebonded, and left the site at which it was built.", "HSE06": 0.15, "r²SCAN": 0.15, "PBEsol": 0.09}, {"member": "a dangling bond on Ge, backed by three Ge, with N in place of the Ge (built at H116 and Ge6), 1.2 Å into the Ge from interface 2: O108, 4.2 Å from the defect's centre, with bonds to two Ge and one Al", "HSE06": -0.03, "r²SCAN": -0.02, "PBEsol": -0.03}], "agreement": {"margin": 0.1, "all methods": {"on_each_member's_sign": {"agree": 0, "disagree": 0, "too_close_to_tell": 2}, "on_each_pair's_order": {"agree": 1, "disagree": 0}}, "r²SCAN against HSE06": {"on_each_member's_sign": {"agree": 1, "disagree": 0, "too_close_to_tell": 1}, "on_each_pair's_order": {"agree": 1, "disagree": 0}, "mean_difference": 0.005, "mean_absolute_difference_as_percent_of_the_mean_size": null, "mean_absolute_difference_in_changes_between_members_as_percent_of_their_mean_size": 5.6}, "PBEsol against HSE06": {"on_each_member's_sign": {"agree": 0, "disagree": 0, "too_close_to_tell": 2}, "on_each_pair's_order": {"agree": 1, "disagree": 0}, "mean_difference": -0.03, "mean_absolute_difference_as_percent_of_the_mean_size": null, "mean_absolute_difference_in_changes_between_members_as_percent_of_their_mean_size": 33.3}}}]}